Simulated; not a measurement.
{"formula": "MnAl2", "space_group": "C2/c", "property": "magnetic ground state among collinear orders", "method": {"name": "r²SCAN", "program": "dft", "known_error": "On metals of V to Ni other than oxides and halides in our tests, it told rightly whether a magnet has a net moment or is an antiferromagnet in 82 of 96, made strong magnets' net moments 14% too large on average, and gave moments to 13 of 22 that have no magnetic order. Its competing phases and elements may have used one too. Put on one zero, their energies agreed within 0.13 meV per atom in nine of ten, but about one magnetic run in fifty ended in another state."}, "notes": ["The moments are spins alone, and a site's is that within a sphere whose radius is about 0.4 of its atom's shortest bond.", "A label such as Al1 counts that element's sites, in the structure's order.", "r²SCAN can give a metal moments that are too large, or that the real one lacks, and can choose the wrong order."], "caution": "Some of these results are doubtful; see the notes after them.", "structure": {"cell": {"a": 4.767, "b": 8.077, "c": 4.787, "beta": 113.13}, "sites": [["Mn", "4e", 0, 0.0962, 0.25], ["Al", "4e", 0, 0.4272, 0.25], ["Al", "4e", 0, 0.7656, 0.25]], "relaxed_in": "r²SCAN", "starting_structure": "a calculated one from the Alexandria database"}, "values": {"magnetic_order": "antiferromagnetic", "kind_of_order_is_decided_in_this_method": true, "net_moment_μB_per_formula_unit": 0.0, "site_moments_μB": {"Mn": [2.85, -2.85], "Al1": [0.07, -0.07]}, "list_of_orders_from_another_structure_or_filling": [{"order": "spins opposed in 1/4 of the Mn–Mn pairs at 3.21 Å, 3/4 at 6.52 Å and 3/4 at 7.00 Å", "energy_meV_per_magnetic_atom": -123}, {"order": "the ground state's order (spins opposed in half of the Mn–Mn pairs at 3.21 Å, half at 6.52 Å and half at 7.00 Å)", "energy_meV_per_magnetic_atom": -117}, {"order": "spins opposed in 1/4 of the Mn–Mn pairs at 3.21 Å, 1/4 at 6.52 Å and 3/4 at 7.00 Å", "energy_meV_per_magnetic_atom": -117}, {"order": "spins opposed in 1/4 of the Mn–Mn pairs at 3.21 Å, 3/4 at 6.52 Å and 1/4 at 7.00 Å", "energy_meV_per_magnetic_atom": -115}, {"order": "spins opposed in all of the Mn–Mn pairs at 3.21 Å, all at 6.52 Å and all at 7.00 Å", "energy_meV_per_magnetic_atom": -60}, {"order": "parallel spins", "energy_meV_per_magnetic_atom": 0}]}, "ground_state": {"method": "r²SCAN", "program": "dft", "energy_above_hull_meV_per_atom": 32}, "notes_on_the_results": {"notes": ["By their coarse meshes of k-points, the list's energies can be several meV off.", "The runs in the list of orders had another structure, spin state or filling of the orbitals than the ground state, so their energies don't measure the coupling of its spins.", "The crystal's relaxation began in space group Fddd with 6 atoms in the primitive cell, and didn't keep that symmetry.", "Spins are parallel out to 2.85 Å, and opposed in all of the Mn–Mn pairs at 3.62 Å and in 3/4 at 4.69 Å. The spins form alternating (100) layers, 2.2 Å apart.", "This is the lowest state found from 16 collinear starts. The list's distances and energies, per Mn, are from rougher runs with fewer k-points, on the structure to which parallel spins first relaxed. With the two compared states relaxed and with the full k-points, this state lies 106 meV per Mn below parallel spins. The order that is lowest in the list ends 6.9 meV per Mn above this one. The list leaves out further states, from −112 up.", "Parallel spins gain 150 meV per Mn by a distortion that changes the crystal's symmetry, to which an opposed order led, and the comparison allows for that."]}}